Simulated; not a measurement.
{"molecule": "NbOF3", "what": "How trifluorooxoniobium ionises, takes up an electron and breaks into ions, in the gas", "formula": "F3NbO", "about": "Each species is calculated as one molecule in vacuum, in its lowest form found. Molecules are chosen to fill series, and some have never been made.", "series": ["The ions of MOF3, in the gas", "The ions of Nb(O)X3, in the gas", "The ions of NbOFₙ, in the gas", "Ions by the loss of O from MOF3, in the gas", "Ions by the loss of O from Nb(O)X3, in the gas", "Ions by the loss of O from NbOFₙ, in the gas", "Ions by the loss of F from MOF3, in the gas", "Ions by the loss of X from Nb(O)X3, in the gas", "Ions by the loss of F from NbOFₙ, in the gas"], "method": {"program": "PySCF 2.15.1, with density fitting. Our own code converges most of its orbitals, by direct minimisation, moves the atoms, and does some of its sums in a faster order.", "structures": "Relaxed in ωB97X-D3(BJ) and def2-TZVP (def2-SVP on C and H past 12 atoms), with core potentials beyond Kr, and with diffuse s and p functions for an anion. Differences of its forces gave the harmonic vibrations. Hirshfeld's charges and spins rest on spherical, spin-restricted Hartree–Fock atoms in their ground configurations, with fractional fillings.", "search": "A neutral's shapes, conformers and spins were searched with the learned potential OrbMol-v2, and then with DFT. Each ion was relaxed in its likely spins, first in def2-SVP, from the neutral's structure, from forms that the potential proposed and, with up to 8 atoms, from stretched and bent ones. It's the lowest form that any start reached, even if its bonds changed. Other isomers weren't searched for, and may lie lower.", "energies": "Differences of single points on those structures, with all electrons and scalar relativity (X2C), in x2c-TZVPPall with diffuse s, p and d functions (on H, x2c-TZVPall with a diffuse s). Each electronic state is the lowest found in ωB97X-D3(BJ), and the other methods start from it. Open shells are unrestricted, and so is a singlet where that was found to lower it. The main method is ωB97M-V, whose VV10 term is added after convergence, and B2GP-PLYP is a double hybrid. Each species has the spin that is lowest in ωB97M-V, unless all three other functionals put another lower. PBE0, and r²SCAN more so, tend to spread a hole or an extra electron too widely, which makes such ions too stable. An anion counts only if it holds its electron, in ωB97M-V and at its own structure, since the energy of one that doesn't depends on the basis.", "CCSD(T)": "On BHandHLYP's determinant of the same state, in x2c-QZVPPall with diffuse s to f functions (on H, x2c-TZVPPall with diffuse s and p). The empty orbitals are cut to the natural ones with fillings over about 10⁻⁴, and MP2 adds the rest. The valence is correlated, with the outer core of groups 1 to 12 and the filled d shell of groups 13 and 14. It isn't extrapolated to a complete basis.", "shared_terms": "Every method's value includes the same spin–orbit shift, from two-component X2C with Boettger's screening, in a split-valence basis, with 30% exact and 70% non-collinear Slater exchange, whose spin part is scaled where a transition metal's spin would otherwise change. In tests that scaling itself lowered a state by up to 0.14 eV (2% of an ionisation energy), and which states had it isn't recorded. The shift can also miss much of a degenerate level's lowering, which matters most in small radicals of heavy metals. Adiabatic values and thresholds are for 0 K, with the same unscaled zero-point energies. Vertical ones have none. An affinity is positive where the anion lies below the neutral.", "neutrals_whose_search_was_refined_in_PBE0-D3(BJ)_in_dft": ["NbOF3", "NbF3", "NbOF2"]}, "checks_against_measurements": ["On 24 measured vertical ionisation energies of transition metals' compounds (d⁰ and d¹⁰ halides and oxides, metallocenes and two carbonyls), ωB97M-V is off by a mean of 0.22 eV (2.3%), which passes the limit of 5% that was set beforehand, as do its trends. It had no case like this one, so this counts as unchecked.", "On 23 measured adiabatic ionisation energies of transition metals' compounds (small oxides, carbonyls, Cp compounds and three monofluorides), ωB97M-V is off by a mean of 0.22 eV (2.9%), which passes the limit of 5% that was set beforehand, as do its trends. It had no case like this one, so this counts as unchecked.", "On 36 measured adiabatic electron affinities of transition metals' compounds (mostly oxides and carbonyls, with only two halides), ωB97M-V is off by a mean of 0.20 eV (9.8%), which passes the limit of 12% that was set beforehand, as do its trends. It had no case like this one, so this counts as unchecked.", "On 14 measured vertical detachment energies (two thirds of them of metal halides' closed-shell anions), ωB97M-V is off by a mean of 0.13 eV (2.7%), but that is too few to judge. It gave no value for 1 more. Its mean signed error is -2.0%, and its largest is 0.22 eV. Its differences between related molecules are 17% off, and 5 of the 5 that are clearly not zero have the right sign. The other methods' mean errors are PBE0-D3(BJ) 11.1% on 14, r²SCAN-D4 15.0% on 14, B2GP-PLYP-D3(BJ) 5.4% on 14, CCSD(T) 1.2% on 14.", "On 16 measured thresholds of dissociative ionisation (of halomethanes, three hydrides and three carbonyls), ωB97M-V is off by a mean of 0.25 eV (2.1%), which passes the limit of 3% that was set beforehand, as do its trends. It had no case like this one, so this counts as unchecked.", "Vertical affinities and the other thresholds have no check of their own."], "check_of_the_search": "120 of these molecules, of up to 25 atoms, were drawn at random and calculated again from other starts, with twice the search. Of 63 main-group ones, 59 kept their ionisation energies and adiabatic affinity within 0.05 eV (about 0.5% of an ionisation energy), and in 1 a value changed by over 0.2 eV or only one search found the ion. Of 57 with a transition metal, 54 kept their ionisation energies and adiabatic affinity within 0.05 eV (about 0.5% of an ionisation energy), and in none a value changed by over 0.2 eV or only one search found the ion.", "check_in_a_second_code": "Psi4 1.11 repeated ωB97M-V's single points for 56 small molecules drawn at random, from its own first guess and with no search for the electronic state. Of 99 adiabatic ionisation energies and affinities, 88 agree within 0.02 eV (about 0.2% of an ionisation energy, or 1% of an affinity), and 9 differ by over 0.1 eV. In 8 of those Psi4's total energies are the higher, as they would be if it stopped in a higher state. The median difference is 0.3 meV. ", "doubts": ["Some of these results are doubtful; see the notes after them."], "ionisation": {"vertical_ionisation_energy": {"eV": {"ωB97M-V": 13.1, "PBE0-D3(BJ)": 12.96, "r²SCAN-D4": 12.78, "B2GP-PLYP-D3(BJ)": 13.43, "CCSD(T)": 13.42}, "agreement": "They agree on its sign, and span 0.65 eV (5% of ωB97M-V's).", "of_which_eV": {"spin–orbit": 0.0}}, "adiabatic_ionisation_energy": {"eV": {"ωB97M-V": 12.12, "PBE0-D3(BJ)": 12.02, "r²SCAN-D4": 11.93, "B2GP-PLYP-D3(BJ)": 12.41, "CCSD(T)": 12.42}, "agreement": "They agree on its sign, and span 0.49 eV (4% of ωB97M-V's).", "of_which_eV": {"zero-point": -0.02, "spin–orbit": 0.0}}, "the_ion's_relaxation_from_the_neutral's_structure_in_ωB97M-V_eV": -0.96, "the_orbital_that_is_emptied_in_ωB97M-V": {"percent_on": {"O 2p": 73, "F 2p": 13, "Nb 4d": 12}, "rms_radius_Å": 1.3, "without_that_electron_it_is_a": "doublet"}}, "attachment": {"vertical_electron_affinity": {"eV": {"ωB97M-V": 0.1, "PBE0-D3(BJ)": 0.2, "r²SCAN-D4": 0.15, "B2GP-PLYP-D3(BJ)": -0.12, "CCSD(T)": -0.06}, "agreement": "They disagree on its sign, and span 0.32 eV (320% of ωB97M-V's).", "of_which_eV": {"spin–orbit": 0.01}}, "adiabatic_electron_affinity": {"eV": {"ωB97M-V": 1.17, "PBE0-D3(BJ)": 1.1, "r²SCAN-D4": 1.03, "B2GP-PLYP-D3(BJ)": 1.03, "CCSD(T)": 1.1}, "agreement": "They agree on its sign, and span 0.14 eV (12% of ωB97M-V's).", "of_which_eV": {"zero-point": 0.05, "spin–orbit": 0.0}}, "anion's_vertical_detachment_energy": {"eV": {"ωB97M-V": 2.19, "PBE0-D3(BJ)": 2.15, "r²SCAN-D4": 1.96, "B2GP-PLYP-D3(BJ)": 1.95, "CCSD(T)": 2.05}, "agreement": "They agree on its sign, and span 0.24 eV (11% of ωB97M-V's).", "of_which_eV": {"spin–orbit": 0.0}}, "the_ion's_relaxation_from_the_neutral's_structure_in_ωB97M-V_eV": -1.02, "the_extra_electron's_orbital_in_the_relaxed_anion_in_ωB97M-V": {"percent_on": {"Nb 4d": 62, "Nb 5s": 15, "F 2p": 10, "O 2p": 7, "beyond the free atoms' filled and partly filled shells": 6}, "rms_radius_Å": 1.5, "without_that_electron_it_is_a": "singlet"}}, "breaking": {"a_threshold_is": "The least energy that an electron has to bring, for two parts at rest in their lowest forms. An ion can appear later than that, since no barrier or rate of breaking is calculated, and attachment happens only at the molecule's resonances, which aren't calculated either. A negative threshold means that the step gives out energy. To break a bond into neutrals or an ion pair, an electron usually has to excite the molecule first, which can take several eV more than the energy given. Only the breaks that are listed were calculated, and another, such as one within a ligand or the loss of H2 or HX, may need less.", "breaks": [{"parts": [{"species": "NbF3", "name": "niobium trifluoride", "spins": {"NbF3": "triplet", "NbF3⁺": "doublet", "NbF3⁻": "doublet"}, "in_ωB97M-V_eV": {"adiabatic ionisation energy": 8.33, "adiabatic electron affinity": 1.06}}, {"species": "O", "name": "oxygen atom", "spins": {"O": "triplet", "O⁺": "quartet", "O⁻": "doublet"}, "in_ωB97M-V_eV": {"adiabatic ionisation energy": 13.79, "adiabatic electron affinity": 1.47}}], "thresholds": [{"bond dissociation energy at 0 K": "NbOF3 → NbF3 + O", "eV": {"ωB97M-V": 7.59, "PBE0-D3(BJ)": 7.56, "r²SCAN-D4": 7.92, "B2GP-PLYP-D3(BJ)": 7.93, "CCSD(T)": 7.89}, "agreement": "They agree on its sign, and span 0.37 eV (5% of ωB97M-V's).", "of_which_eV": {"zero-point": -0.13, "spin–orbit": 0.0}}, {"dissociative ionisation": "e⁻ + NbOF3 → NbF3⁺ + O + 2 e⁻", "eV": {"ωB97M-V": 15.92, "PBE0-D3(BJ)": 15.89, "r²SCAN-D4": 16.11, "B2GP-PLYP-D3(BJ)": 16.22, "CCSD(T)": 16.21}, "agreement": "They agree on its sign, and span 0.33 eV (2% of ωB97M-V's).", "of_which_eV": {"zero-point": -0.09, "spin–orbit": 0.0}, "dissociation_energy_of_NbOF3⁺_into_these_in_ωB97M-V_eV": 3.79}, {"dissociative ionisation": "e⁻ + NbOF3 → NbF3 + O⁺ + 2 e⁻", "eV": {"ωB97M-V": 21.38, "PBE0-D3(BJ)": 21.38, "r²SCAN-D4": 21.61, "B2GP-PLYP-D3(BJ)": 21.57, "CCSD(T)": 21.39}, "agreement": "They agree on its sign, and span 0.23 eV (1% of ωB97M-V's).", "of_which_eV": {"zero-point": -0.13, "spin–orbit": 0.0}, "dissociation_energy_of_NbOF3⁺_into_these_in_ωB97M-V_eV": 9.25}, {"dissociative attachment": "e⁻ + NbOF3 → NbF3⁻ + O", "eV": {"ωB97M-V": 6.53, "PBE0-D3(BJ)": 6.64, "r²SCAN-D4": 7.01, "B2GP-PLYP-D3(BJ)": 6.87, "CCSD(T)": 6.75}, "agreement": "They agree on its sign, and span 0.48 eV (7% of ωB97M-V's).", "of_which_eV": {"zero-point": -0.14, "spin–orbit": -0.01}, "dissociation_energy_of_NbOF3⁻_into_these_in_ωB97M-V_eV": 7.7}, {"dissociative attachment": "e⁻ + NbOF3 → NbF3 + O⁻", "eV": {"ωB97M-V": 6.12, "PBE0-D3(BJ)": 6.19, "r²SCAN-D4": 6.43, "B2GP-PLYP-D3(BJ)": 6.55, "CCSD(T)": 6.49}, "agreement": "They agree on its sign, and span 0.43 eV (7% of ωB97M-V's).", "of_which_eV": {"zero-point": -0.13, "spin–orbit": 0.0}, "dissociation_energy_of_NbOF3⁻_into_these_in_ωB97M-V_eV": 7.29}, {"ion pair": "e⁻ + NbOF3 → NbF3⁺ + O⁻ + e⁻", "eV": {"ωB97M-V": 14.45, "PBE0-D3(BJ)": 14.52, "r²SCAN-D4": 14.62, "B2GP-PLYP-D3(BJ)": 14.84, "CCSD(T)": 14.82}, "agreement": "They agree on its sign, and span 0.39 eV (3% of ωB97M-V's).", "of_which_eV": {"zero-point": -0.09, "spin–orbit": 0.0}}]}, {"parts": [{"species": "NbOF2", "name": "difluorooxoniobium", "spins": {"NbOF2": "doublet", "NbOF2⁺": "singlet", "NbOF2⁻": "singlet"}, "in_ωB97M-V_eV": {"adiabatic ionisation energy": 8.83, "adiabatic electron affinity": 1.59}}, {"species": "F", "name": "fluorine atom", "spins": {"F": "doublet", "F⁺": "triplet", "F⁻": "singlet"}, "in_ωB97M-V_eV": {"adiabatic ionisation energy": 17.43, "adiabatic electron affinity": 3.34}}], "thresholds": [{"bond dissociation energy at 0 K": "NbOF3 → NbOF2 + F", "eV": {"ωB97M-V": 6.18, "PBE0-D3(BJ)": 6.11, "r²SCAN-D4": 6.3, "B2GP-PLYP-D3(BJ)": 6.22, "CCSD(T)": 6.22}, "agreement": "They agree on its sign, and span 0.19 eV (3% of ωB97M-V's).", "of_which_eV": {"zero-point": -0.09, "spin–orbit": 0.0}}, {"dissociative ionisation": "e⁻ + NbOF3 → NbOF2⁺ + F + 2 e⁻", "eV": {"ωB97M-V": 15.01, "PBE0-D3(BJ)": 14.93, "r²SCAN-D4": 15.03, "B2GP-PLYP-D3(BJ)": 14.96, "CCSD(T)": 15.03}, "agreement": "They agree on its sign, and span 0.10 eV (1% of ωB97M-V's).", "of_which_eV": {"zero-point": -0.06, "spin–orbit": 0.0}, "dissociation_energy_of_NbOF3⁺_into_these_in_ωB97M-V_eV": 2.89}, {"dissociative ionisation": "e⁻ + NbOF3 → NbOF2 + F⁺ + 2 e⁻", "eV": {"ωB97M-V": 23.61, "PBE0-D3(BJ)": 23.54, "r²SCAN-D4": 23.83, "B2GP-PLYP-D3(BJ)": 23.59, "CCSD(T)": 23.54}, "agreement": "They agree on its sign, and span 0.29 eV (1% of ωB97M-V's).", "of_which_eV": {"zero-point": -0.09, "spin–orbit": 0.0}, "dissociation_energy_of_NbOF3⁺_into_these_in_ωB97M-V_eV": 11.48}, {"dissociative attachment": "e⁻ + NbOF3 → NbOF2⁻ + F", "eV": {"ωB97M-V": 4.58, "PBE0-D3(BJ)": 4.68, "r²SCAN-D4": 4.95, "B2GP-PLYP-D3(BJ)": 4.68, "CCSD(T)": 4.57}, "agreement": "They agree on its sign, and span 0.38 eV (8% of ωB97M-V's).", "of_which_eV": {"zero-point": -0.1, "spin–orbit": -0.01}, "dissociation_energy_of_NbOF3⁻_into_these_in_ωB97M-V_eV": 5.76}, {"dissociative attachment": "e⁻ + NbOF3 → NbOF2 + F⁻", "eV": {"ωB97M-V": 2.84, "PBE0-D3(BJ)": 2.89, "r²SCAN-D4": 3.02, "B2GP-PLYP-D3(BJ)": 2.86, "CCSD(T)": 2.87}, "agreement": "They agree on its sign, and span 0.18 eV (6% of ωB97M-V's).", "of_which_eV": {"zero-point": -0.09, "spin–orbit": 0.0}, "dissociation_energy_of_NbOF3⁻_into_these_in_ωB97M-V_eV": 4.02}, {"ion pair": "e⁻ + NbOF3 → NbOF2⁺ + F⁻ + e⁻", "eV": {"ωB97M-V": 11.68, "PBE0-D3(BJ)": 11.71, "r²SCAN-D4": 11.74, "B2GP-PLYP-D3(BJ)": 11.61, "CCSD(T)": 11.69}, "agreement": "They agree on its sign, and span 0.13 eV (1% of ωB97M-V's).", "of_which_eV": {"zero-point": -0.06, "spin–orbit": 0.0}}]}], "notes": ["In ωB97M-V the lowest dissociative ionisation here is e⁻ + NbOF3 → NbOF2⁺ + F + 2 e⁻, at 15.01 eV. It's the lowest in the other methods too.", "In ωB97M-V the lowest dissociative attachment here is e⁻ + NbOF3 → NbOF2 + F⁻, at 2.84 eV. It's the lowest in the other methods too."]}, "structures": [{"species": "NbOF3", "spin": "singlet", "in_ωB97X-D3(BJ)": {"parts": [{"part": "Nb", "count": 1, "Hirshfeld_charge_e": 1.13}, {"part": "O", "count": 1, "distances_Å": {"Nb–O": 1.676}, "Hirshfeld_charge_e": -0.38}, {"part": "F", "count": 3, "distances_Å": {"Nb–F": 1.862}, "Hirshfeld_charge_e": -0.25}], "angles_degrees": {"F–Nb–F": [111], "F–Nb–O": [108]}, "zero_point_energy_eV": 0.269, "harmonic_wavenumbers_cm⁻¹": "172 175 212 272 274 700 719 720 1093", "atoms_Å": "Nb 0.000 0.000 0.000; O 0.419 -1.623 -0.030; F 0.065 0.648 -1.744; F 1.222 0.894 1.083; F -1.723 0.140 0.691"}}, {"species": "NbOF3⁺", "spin": "doublet", "⟨S²⟩_in_ωB97M-V": 0.76, "starts_relaxed": {"by the learned potential": 22, "by DFT": 9}, "in_ωB97X-D3(BJ)": {"parts": [{"part": "Nb", "count": 1, "Hirshfeld_charge_e": 1.42, "Hirshfeld_spin": 0.04}, {"part": "O", "count": 1, "distances_Å": {"Nb–O": 1.87}, "Hirshfeld_charge_e": -0.06, "Hirshfeld_spin": 0.92}, {"part": "F", "count": 3, "distances_Å": {"Nb–F": 1.791}, "Hirshfeld_charge_e": -0.12, "Hirshfeld_spin": 0.0}], "angles_degrees": {"F–Nb–F": [107, 112, 113], "F–Nb–O": [108, 109]}, "zero_point_energy_eV": 0.252, "harmonic_wavenumbers_cm⁻¹": "58 178 199 203 212 781 797 808 833", "atoms_Å": "Nb 0.000 0.000 0.000; O 0.339 -1.839 0.015; F 0.143 0.593 -1.684; F 1.265 0.820 0.965; F -1.646 0.251 0.652"}}, {"species": "NbOF3⁻", "spin": "doublet", "⟨S²⟩_in_ωB97M-V": 0.75, "starts_relaxed": {"by the learned potential": 22, "by DFT": 10}, "in_ωB97X-D3(BJ)": {"parts": [{"part": "Nb", "count": 1, "Hirshfeld_charge_e": 0.68, "Hirshfeld_spin": 0.86}, {"part": "O", "count": 1, "distances_Å": {"Nb–O": 1.73}, "Hirshfeld_charge_e": -0.55, "Hirshfeld_spin": 0.03}, {"part": "F", "count": 2, "distances_Å": {"Nb–F": 1.948}, "Hirshfeld_charge_e": -0.37, "Hirshfeld_spin": 0.04}, {"part": "F", "count": 1, "distances_Å": {"Nb–F": 1.975}, "Hirshfeld_charge_e": -0.39, "Hirshfeld_spin": 0.04}], "angles_degrees": {"F–Nb–F": [93, 94, 133], "F–Nb–O": [105, 129]}, "zero_point_energy_eV": 0.215, "harmonic_wavenumbers_cm⁻¹": "95 122 187 196 244 528 560 574 964", "atoms_Å": "Nb 0.000 0.000 0.000; O -1.586 0.560 -0.406; F 1.142 1.570 -0.162; F 1.228 -1.149 -1.035; F -0.261 -1.305 1.422"}}], "notes_on_the_results": {"doubts": ["ωB97M-V is 0.38 eV from CCSD(T) for e⁻ + NbOF3 → NbF3 + O⁻ (and over 0.35 eV for 1 more threshold), so the main value is unsure.", "CCSD(T) is unsure, since its triples move it by 0.71 eV for e⁻ + NbOF3 → NbF3 + O⁺ + 2 e⁻ (and over 0.6 eV for 1 more threshold).", "The singlet of NbF3 lies too close to its triplet to be sure of its spin.", "The methods disagree on the spin of NbF3⁻: the quartet is lower in PBE0-D3(BJ) and r²SCAN-D4, by up to 0.12 eV. The relaxed NbF3⁻ is taken as the doublet in every method."]}, "run_times": ["ωB97X-D3(BJ) relaxations of a neutral species, with its vibrations, and its single points in four functionals and with spin–orbit coupling, and its ions at that structure, its Hartree–Fock orbitals and its dipole in small fields, in PySCF, 5 runs (1 to 5 atoms): 14 to 672 s each on 4 vCPUs (AMD EPYC).", "CCSD(T) in a quadruple-zeta basis, in PySCF, 18 runs (4 to 5 atoms): 52 to 931 s each on 16 vCPUs (AMD EPYC, Intel Xeon).", "search over the ions' shapes, conformers and spins, with the learned potential OrbMol-v2, 3 runs (4 to 5 atoms): 19 to 21 s each on 4 vCPUs (AMD EPYC).", "ωB97X-D3(BJ) relaxations of a cation, with its vibrations, and its single points in four functionals and with spin–orbit coupling, in PySCF, 5 runs (1 to 5 atoms): 7 to 443 s each on 4 vCPUs (AMD EPYC).", "ωB97X-D3(BJ) relaxations of an anion, with its vibrations, and its single points in four functionals and with spin–orbit coupling, in PySCF, 5 runs (1 to 5 atoms): 10 to 835 s each on 4 vCPUs (AMD EPYC).", "CCSD(T) in a quadruple-zeta basis, in PySCF, 6 runs (1 atoms): 5 to 10 s each on 4 vCPUs (AMD EPYC)."]}